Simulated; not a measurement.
{"what": "The passage of one Mo atom through monolayer 1H-MoS₂ with one S vacancy in the upper face, at 6% biaxial tension.", "series": ["Metals through monolayer 1H-MoS₂ with one S vacancy in the upper face, at 6% biaxial tension (the metal changes)", "Mo through monolayer 1H-MoS₂ with one S vacancy in the upper face, under biaxial tension (the strain changes)"], "method": "Plane-wave PAW DFT in our DFT code, with a smooth cutoff about 450 eV, Gaussian smearing of 0.01 eV, a dipole correction and a search for lower electronic states at each minimum and top. Structures, and every value that names no other method, are from r²SCAN+rVV10 on Γ alone, at its own lattice constant. The values of HSE06+rVV10, rev-vdW-DF2, RPBE are single points at those structures, and not their own minima or saddles. HSE06's rVV10 has our DFT code's own fitted damping. RPBE has no dispersion. Each value under energies includes the change that r²SCAN+rVV10 gave on a Γ-centred 3×3 k-mesh. The periodic cell is neutral, with one guest, and the sheet free-standing, with no substrate, metal film or field. Energies are static, with no zero-point or thermal terms, and with collinear spin and no spin–orbit coupling.", "search": "The learned potential PET-MAD-S 1.6 proposed the structures: it dropped the atom on up to ten spots of each face (or of one, where they're alike) and put it at 16 random places in the sheet, all within 2.5 Å of the defect's middle, and relaxed 14 ways through, of which 3 had their minima relaxed in DFT. The minima and tops given here were then relaxed in r²SCAN+rVV10, with every atom free and the cell fixed, the tops by a climbing elastic band. The atom was also dropped into the widest channel, and straight over the potential's best landing, in r²SCAN+rVV10 itself. The path is the lowest over all those hops, which may be joined through copies by symmetry. Hops that looked far lower than the highest weren't climbed. No search was made for a path on which one of the sheet's atoms goes on in the guest's place, so a lower route may exist. Bands were split at their relaxed dips, which then count as stops.", "lab_check": "The barriers are unchecked, as we found no measured one for a metal's passage through a known opening. Against related measurements, mostly on supported sheets or bulk crystals, r²SCAN+rVV10 missed two of our marks. Taking a top under the free atom's energy plus 0.3 eV as passable, it gave 4 of 5 reported outcomes (3 of them inferred with DFT's help), but not the only one that was blocked, Au at bilayer silica. For K on graphene it gave a binding 46% (0.46 eV) stronger, and a height just over 7% lower, than those on graphite, against marks of 25% and 7%. It met our marks on 6 bond lengths in graphene's holes (1.2% off on average; 4 are EXAFS fits of N-doped carbon powders) and on adatoms' sites and magnetism (5 of 6 right, but not Co's site).", "known_errors": "The search can miss a lower path or minimum. A second one, with other random starts and twice the effort, moved 5 of 58 random cases' barriers by over 0.1 eV: one down by 0.4 eV (53%), and four up by 8 to 14%. Another learned potential led DFT to a barrier over 0.1 eV lower in 2 of 27 (by 4 to 5%), and to such a deeper minimum in 1 of 28 (by 7% of its binding). Cells about twice as large moved 10 barriers by 0.05 eV on average (1.5% of their mean, but 45% of the smallest), and their binding energies by up to 7%, though the cases that depend most on the k-mesh weren't among them. In 4 cases VASP, on the same structures, differed by up to 0.02 eV in the barrier (at most 8%) and up to 0.13 eV in the binding energy (29% of that one).", "definitions": "A minimum counts if the guest has pulled none of the sheet's atoms from its place and lies within 3.3 Å of the defect's axis, or else only where no other was found. A landing is the lowest such one that an atom dropped from that side relaxed into, which can lie within the sheet, or at which the proposed paths stopped at over 2.1 Å from the middle on that side, if the way from there has the same top. A barrier is the path's top over that landing, so it leaves out the energy to get away again afterwards. The binding energy is the free atom's and the empty sheet's, less that of the deepest minimum that counts, which needn't lie on the path. A height is over the sheet's middle plane, as that lies about the atom. The solid metal is bcc Mo. Where the atom slides on from such a landing, over humps of under 0.1 eV, to a minimum that still lies over 0.2 Å on its side, that is the landing instead.", "empty_sheet": {"cell": "Mo27S53", "unstrained_lattice_constant_A": 3.172, "faces_are_alike": false, "widest_straight_channel_radius_to_the_nuclei_A": 1.95, "cell_moment_muB": {"r²SCAN+rVV10": 2.0, "HSE06+rVV10": 2.0, "rev-vdW-DF2": 2.0, "RPBE": 2.0}, "highest_filled_and_lowest_empty_level_from_the_upper_vacuum_eV": {"r²SCAN+rVV10": [-5.76, -5.29], "HSE06+rVV10": [-6.08, -5.24]}, "about": "This is the lowest form that was found from starts near the plain cut. One whose atoms have hopped to other sites could be lower.", "largest_move_as_the_opening_relaxed_A": 0.72}, "free_atom_moment_muB": {"r²SCAN+rVV10": 6.0, "HSE06+rVV10": 6.0, "rev-vdW-DF2": 6.0, "RPBE": 6.0}, "outcome": "From above the atom can stop at a height of 1.7 Å, but a way that never rises more than 0.1 eV above that leads on to a minimum that is 0.71 eV lower, in r²SCAN+rVV10 on the coarser k-mesh, if the spin changes freely. So that minimum is taken as the landing. In r²SCAN+rVV10 the opening holds the atom 2.6 eV more tightly than the perfect sheet does, so getting away costs more than passing.", "energies": {"barrier_from_above_eV": {"r²SCAN+rVV10": 1.13, "HSE06+rVV10": 0.88, "rev-vdW-DF2": 1.15, "RPBE": 1.23}, "barrier_from_below_eV": {"r²SCAN+rVV10": 1.13, "HSE06+rVV10": 0.88, "rev-vdW-DF2": 1.15, "RPBE": 1.23}, "binding_energy_eV": {"r²SCAN+rVV10": 4.67, "HSE06+rVV10": 4.61, "rev-vdW-DF2": 5.77, "RPBE": 4.52}, "top_over_the_free_atom_eV": {"r²SCAN+rVV10": -3.54, "HSE06+rVV10": -3.73, "rev-vdW-DF2": -4.63, "RPBE": -3.29}, "deepest_minimum_over_the_solid_metal_eV": {"r²SCAN+rVV10": 1.33}, "top_over_the_solid_metal_eV": {"r²SCAN+rVV10": 2.45}, "deepest_minimum_over_an_adatom_on_the_perfect_sheet_eV": {"r²SCAN+rVV10": -2.61, "HSE06+rVV10": -2.23, "rev-vdW-DF2": -3.53, "RPBE": -3.15}, "top_over_an_adatom_on_the_perfect_sheet_eV": {"r²SCAN+rVV10": -1.48, "HSE06+rVV10": -1.35, "rev-vdW-DF2": -2.38, "RPBE": -1.92}}, "agreement": {"barrier_from_above": "The 4 functionals span 0.35 eV (31% of r²SCAN+rVV10's value), and agree on the sign.", "binding_energy": "The 4 functionals span 1.25 eV (27% of r²SCAN+rVV10's value), and agree on the sign.", "top_over_the_free_atom": "The 4 functionals span 1.34 eV (38% of r²SCAN+rVV10's value), and agree on the sign."}, "rates": {"about": "log₁₀ of the passages a second of an atom at the upper landing, by Arrhenius's law with an assumed, and not calculated, attempt frequency of 10¹³ per second. It leaves out getting away on the far side, and the atom's leaving by easier ways.", "at_100_C": {"r²SCAN+rVV10": -2.3, "HSE06+rVV10": 1.1, "rev-vdW-DF2": -2.5, "RPBE": -3.6, "spread_in_decades": 4.7}, "at_400_C": {"r²SCAN+rVV10": 4.5, "HSE06+rVV10": 6.4, "rev-vdW-DF2": 4.4, "RPBE": 3.8, "spread_in_decades": 2.6}}, "landing_from_above": {"height_A": 1.03, "nearest_neighbours_A": {"S": [2.37, 2.57, 2.57], "Mo": [2.46, 2.46, 3.1, 3.17]}, "guest_hirshfeld_moment_muB": 0.14, "guest_bader_charge_e": 0.69, "largest_move_of_a_sheet_atom_A": 0.3, "cell_moment_muB": {"r²SCAN+rVV10": 0.0, "HSE06+rVV10": 0.0, "rev-vdW-DF2": 0.0, "RPBE": 0.0}, "highest_filled_and_lowest_empty_level_from_the_upper_vacuum_eV": {"r²SCAN+rVV10": [-5.65, -5.28], "HSE06+rVV10": [-5.99, -5.28]}}, "landing_from_below": {"height_A": -1.14, "nearest_neighbours_A": {"S": [2.37, 2.57, 2.57], "Mo": [2.46, 2.46, 3.1, 3.17]}, "guest_hirshfeld_moment_muB": 0.14, "guest_bader_charge_e": 0.69, "largest_move_of_a_sheet_atom_A": 1.93, "cell_moment_muB": {"r²SCAN+rVV10": 0.0, "HSE06+rVV10": 0.0, "rev-vdW-DF2": 0.0, "RPBE": 0.0}, "highest_filled_and_lowest_empty_level_from_the_upper_vacuum_eV": {"r²SCAN+rVV10": [-5.79, -5.42], "HSE06+rVV10": [-6.12, -5.41]}}, "top_of_the_path": {"height_A": -0.59, "nearest_neighbours_A": {"S": [2.4, 2.44, 2.44], "Mo": [2.42, 2.42, 2.63]}, "guest_hirshfeld_moment_muB": 0.13, "guest_bader_charge_e": 0.85, "largest_move_of_a_sheet_atom_A": 1.99, "cell_moment_muB": {"r²SCAN+rVV10": 0.0, "HSE06+rVV10": 0.0, "rev-vdW-DF2": 0.0, "RPBE": 0.0}, "highest_filled_and_lowest_empty_level_from_the_upper_vacuum_eV": {"r²SCAN+rVV10": [-5.83, -5.42], "HSE06+rVV10": [-6.16, -5.39]}, "energy_of_bending_the_sheet_alone_eV": 1.87}, "path": {"about": "From above to below, in r²SCAN+rVV10, without the finer mesh. Energies count from the landing from above, and the images' include the smearing's entropy.", "steps": [{"minimum_eV": 0.0, "height_A": 1.03, "nearest_neighbours_A": {"S": [2.37, 2.57, 2.57], "Mo": [2.46, 2.46, 3.1, 3.17]}}, {"hop": "climbed", "top_eV": 1.12, "images_height_A": [1.04, 0.53, 0.03], "images_eV": [0.0, 1.12, 0.83], "images_cell_moment_muB": [0.0, 0.0, 0.0]}, {"minimum_eV": 0.8, "height_A": 0.04, "nearest_neighbours_A": {"S": [2.42, 2.44, 2.44, 2.5, 2.5], "Mo": [2.45, 2.49, 2.49]}}, {"hop": "climbed", "top_eV": 0.98, "images_height_A": [0.04, -0.04, -0.21, -0.03, 0.01, -0.07], "images_eV": [0.8, 0.87, 0.89, 0.98, 0.24, 0.38], "images_cell_moment_muB": [0.0, 0.0, 2.0, 2.0, 0.0, 2.0]}, {"minimum_eV": 0.38, "height_A": -0.07, "nearest_neighbours_A": {"S": [2.38, 2.42, 2.5, 2.54, 2.58], "Mo": [2.61, 2.64, 2.72]}}, {"hop": "climbed", "top_eV": 0.46, "images_height_A": [-0.07, -0.08, -0.14, -0.16, 0.0], "images_eV": [0.38, 0.46, 0.34, 0.26, 0.24], "images_cell_moment_muB": [2.0, 2.0, 0.0, 0.0, 0.0]}, {"minimum_eV": 0.24, "height_A": 0.0, "nearest_neighbours_A": {"S": [2.4, 2.4, 2.46, 2.53, 2.53], "Mo": [2.65, 2.7, 2.72]}}, {"hop": "climbed", "top_eV": 0.98, "images_height_A": [-0.15, -0.09, -0.03], "images_eV": [0.25, 0.98, 0.86], "images_cell_moment_muB": [0.0, 2.0, 0.0]}, {"minimum_eV": 0.86, "height_A": -0.02, "nearest_neighbours_A": {"Mo": [2.42, 2.53, 2.54], "S": [2.42, 2.45, 2.48, 2.5, 2.51]}}, {"hop": "climbed", "top_eV": 0.96, "images_height_A": [-0.02, -0.02, 0.03, -0.0, 0.03, -0.03, -0.02], "images_eV": [0.86, 0.86, 0.88, 0.83, 0.96, 0.86, 0.85], "images_cell_moment_muB": [2.0, 2.0, 2.0, 0.0, 2.0, 0.0, 0.0]}, {"minimum_eV": 0.85, "height_A": -0.02, "nearest_neighbours_A": {"Mo": [2.42, 2.54, 2.54], "S": [2.42, 2.45, 2.48, 2.49, 2.5]}}, {"hop": "climbed", "top_eV": 0.97, "images_height_A": [-0.02, -0.03, 0.04, -0.34, -0.65, -0.82], "images_eV": [0.85, 0.87, 0.96, 0.97, 0.92, 0.92], "images_cell_moment_muB": [0.0, 2.0, 2.0, 2.0, 2.0, 2.0]}, {"minimum_eV": 0.92, "height_A": -0.82, "nearest_neighbours_A": {"S": [2.33, 2.43, 2.48, 2.49], "Mo": [2.46, 2.53, 2.71]}}, {"hop": "climbed", "top_eV": 1.08, "images_height_A": [-0.82, -0.65, -0.33, -0.17, -0.06], "images_eV": [0.92, 1.07, 1.08, 0.9, 0.8], "images_cell_moment_muB": [2.0, 2.0, 0.0, 0.0, 0.0]}, {"minimum_eV": 0.8, "height_A": -0.06, "nearest_neighbours_A": {"S": [2.42, 2.44, 2.44, 2.5, 2.5], "Mo": [2.45, 2.49, 2.49]}}, {"hop": "climbed", "top_eV": 1.12, "images_height_A": [-0.09, -0.59, -1.14], "images_eV": [0.84, 1.12, 0.0], "images_cell_moment_muB": [0.0, 0.0, 0.0]}, {"minimum_eV": 0.0, "height_A": -1.14, "nearest_neighbours_A": {"S": [2.37, 2.57, 2.57], "Mo": [2.46, 2.46, 3.1, 3.17]}}], "crosses_this_far_from_the_axis_A": 2.5, "higher_paths_tops_eV": [2.04, 2.24]}, "structures": {"about": "Cartesian positions in Å, from r²SCAN+rVV10, of the guest and of 24 of the sheet's atoms about its way.", "cell": [[15.132, 8.737, 0.0], [-15.132, 8.737, 0.0], [0.0, 0.0, 17.0]], "empty": ["Mo 3.39 -1.95 -0.01", "Mo 1.92 1.11 -0.10", "S 3.41 0.02 1.49", "S 3.48 -0.01 -1.54", "Mo -1.92 1.11 -0.10", "S 0.00 0.00 -0.84", "Mo -3.39 3.94 0.00", "S -1.72 2.94 1.49", "S -1.73 3.02 -1.54", "Mo 0.00 3.91 -0.01", "S 1.72 2.94 1.49", "S 1.73 3.02 -1.54", "S 0.00 5.83 1.49", "S 0.00 5.84 -1.50", "Mo 3.39 3.94 0.00", "Mo -3.39 -1.95 -0.01", "S -1.69 -2.96 1.49", "S -1.75 -3.01 -1.54", "Mo 0.00 -2.22 -0.10", "S 1.69 -2.96 1.49", "S 1.75 -3.01 -1.54", "Mo -5.11 0.97 -0.01", "S -3.41 0.02 1.48", "S -3.48 -0.01 -1.54"], "landing_from_above": ["Mo 0.00 0.93 1.09", "Mo 3.42 -1.94 -0.03", "Mo 2.10 1.04 -0.20", "S 3.51 0.01 1.43", "S 3.60 -0.10 -1.67", "Mo -2.09 1.04 -0.20", "S 0.00 0.09 -1.13", "Mo -3.41 3.89 0.01", "S -1.67 2.83 1.52", "S -1.74 3.03 -1.53", "Mo 0.00 3.92 0.03", "S 1.67 2.83 1.52", "S 1.74 3.03 -1.53", "S 0.00 5.83 1.54", "S 0.00 5.84 -1.48", "Mo 3.41 3.89 0.01", "Mo -3.42 -1.94 -0.03", "S -1.70 -2.86 1.53", "S -1.67 -2.91 -1.48", "Mo 0.00 -1.99 0.05", "S 1.70 -2.86 1.53", "S 1.67 -2.91 -1.48", "Mo -5.18 0.95 -0.07", "S -3.51 0.01 1.43", "S -3.60 -0.10 -1.67"], "landing_from_below": ["Mo 0.00 0.93 -1.13", "Mo 3.42 -1.94 -0.01", "Mo 2.10 1.04 0.16", "S 3.60 -0.10 1.63", "S 3.51 0.01 -1.47", "Mo -2.09 1.04 0.16", "S 0.00 0.09 1.09", "Mo -3.41 3.89 -0.05", "S -1.74 3.03 1.49", "S -1.67 2.83 -1.56", "Mo 0.00 3.92 -0.07", "S 1.74 3.03 1.49", "S 1.66 2.83 -1.56", "S 0.00 5.84 1.44", "S 0.00 5.83 -1.58", "Mo 3.41 3.89 -0.05", "Mo -3.42 -1.94 -0.01", "S -1.67 -2.91 1.44", "S -1.70 -2.86 -1.57", "Mo 0.00 -1.99 -0.09", "S 1.67 -2.91 1.44", "S 1.70 -2.86 -1.57", "Mo -5.18 0.95 0.03", "S -3.60 -0.10 1.63", "S -3.51 0.01 -1.47"], "top_of_the_path": ["Mo 0.00 1.57 -0.68", "Mo 3.45 -1.97 0.00", "Mo 2.21 0.90 0.03", "S 3.63 -0.13 1.63", "S 3.64 -0.08 -1.54", "Mo -2.21 0.91 0.03", "S 0.00 0.03 1.16", "Mo -3.42 3.91 -0.08", "S -1.68 2.98 1.30", "S -1.79 2.90 -1.68", "Mo 0.00 4.15 -0.17", "S 1.68 2.98 1.30", "S 1.79 2.90 -1.67", "S 0.00 5.94 1.45", "S 0.00 6.01 -1.64", "Mo 3.42 3.91 -0.08", "Mo -3.45 -1.97 0.00", "S -1.68 -2.92 1.46", "S -1.72 -2.87 -1.54", "Mo 0.00 -2.02 -0.07", "S 1.68 -2.92 1.46", "S 1.72 -2.88 -1.54", "Mo -5.22 0.92 0.03", "S -3.63 -0.13 1.63", "S -3.64 -0.08 -1.54"]}, "run_times": ["relaxation with r²SCAN+rVV10 in our DFT code (3 atoms): 6 s on 8 vCPUs (AMD EPYC).", "starting structures, relaxed by the learned potential PET-MAD-S 1.6 (80 atoms): 43 s on 4 vCPUs (AMD EPYC).", "r²SCAN+rVV10 relaxations in our DFT code, with searches for lower electronic states, 38 runs (80 to 81 atoms): 249 to 1,968 s each on 16 vCPUs (AMD EPYC, Intel Xeon, Intel Xeon 6975P-C).", "a search for resting places and paths, by the learned potential PET-MAD-S 1.6 (81 atoms): 2,077 s on 8 vCPUs (AMD EPYC).", "r²SCAN+rVV10 climbing elastic band in our DFT code, with a search for lower electronic states at its top, 17 runs (81 atoms): 1,166 to 4,219 s each on 16 vCPUs (AMD EPYC, Intel Xeon, Intel Xeon 6975P-C).", "single points in our DFT code, with searches for lower electronic states, by r²SCAN+rVV10, rev-vdW-DF2, RPBE, 5 runs (1 to 81 atoms): 29 to 1,845 s each on 16 vCPUs (AMD EPYC, Intel Xeon, Intel Xeon 6975P-C).", "HSE06+rVV10 single point in our DFT code, started from r²SCAN+rVV10's, with searches for lower electronic states, 3 runs (81 atoms): 67 to 73 s each on one H100.", "single points in our DFT code, with searches for lower electronic states, by r²SCAN+rVV10 (80 atoms): 332 s on 16 vCPUs (Intel Xeon).", "HSE06+rVV10 single point in our DFT code, started from r²SCAN+rVV10's, with searches for lower electronic states, 2 runs (1 to 80 atoms): 16 to 38 s each on one H200.", "r²SCAN+rVV10 relaxation of the solid metal in our DFT code (1 atoms): 9 s on 8 vCPUs (AMD EPYC)."]}